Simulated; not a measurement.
{"formula": "CrGeOS", "space_group": "Amm2", "property": "one free layer's structure and bands, and the energy to peel it off the crystal", "method": {"name": "r²SCAN+rVV10", "program": "dft", "known_error": "Layers with moments or a Hubbard U are all but untested against measurement, and in our tests of r²SCAN+rVV10 on others its exfoliation energies lay within the wide scatter of measurements for three crystals and 35% under the one measurement for a fourth, and of gapless layers only graphene has been compared, whose work function it put 0.3 eV too low."}, "notes": ["The layer is polar, so its work functions are for its lower face and then its upper one, by the heights in its structure.", "The layer's values leave out spin–orbit coupling.", "The free layer keeps the order of spins that it has within the crystal, and no other was tried.", "r²SCAN can give a metal moments that the real one lacks, so the layer's may be false, and so may the bands that it has with them.", "The crystal's spins or orbitals distort it. The bulk structure given here averages that out, but the layer keeps it, and its strain and contacts are counted from the distorted crystal.", "The layer was relaxed with about 14 Å of vacuum between its images, keeping its symmetry, and wasn't tested for distortions or unstable vibrations. Its cell is converged to about 0.3% by its stress, with any steps made between relaxations in fixed cells.", "The space group and the ground state are the bulk crystal's, as are the sizes of the errors in the later notes, though their warnings about the method hold for the layer too.", "The remaining notes are on the crystal's structure and ground state.", "Without a U, r²SCAN+rVV10 can turn an insulating sulfide or selenide with moments into a metal, as r²SCAN did GaV₄S₈ in our tests, though most such metals had no gap in HSE06 either.", "r²SCAN+rVV10 can give a metal moments that are too large, or that the real one lacks, and can choose the wrong order."], "caution": "Some of these results are doubtful; see the notes after them.", "values": {"exfoliation_energy_meV_per_Å2": 32.0, "exfoliation_energy_meV_per_atom": 68, "layer_band_gap_eV": 0.0, "layer_states_at_fermi_level_per_eV_per_atom": 0.25, "layer_work_function_eV": [5.62, 3.85], "layer_step_in_vacuum_level_eV": 1.77, "layer_magnetic_order": "antiferromagnetic", "layer_thickness_between_outermost_nuclei_Å": 4.36, "layer_strain_when_freed_percent": {"least": -0.2, "greatest": 0.2}, "layer_spacing_in_the_crystal_Å": 7.54, "shortest_contact_between_layers_Å": 3.17}, "structure": {"free_layer": {"layer_group_in_its_standard_setting": "pmm2", "cell": {"a": 4.134, "b": 4.134, "gamma": 92.93}, "columns": ["element", "x", "y", "height_Å", "moment_within_its_sphere_μB"], "atoms": [["Cr", 0.25, 0.75, -0.986, -2.25], ["Cr", 0.75, 0.25, -0.986, 2.25], ["Ge", 0.0, 0.5, 2.182, 0.0], ["Ge", 0.5, 0.0, 2.182, 0.0], ["O", 0.0, 0.5, 0.375, 0.0], ["O", 0.5, 0.0, 0.375, 0.0], ["S", 0.25, 0.25, -2.182, 0.0], ["S", 0.75, 0.75, -2.182, 0.0]], "relaxed_in": "r²SCAN+rVV10"}, "bulk_crystal": {"cell": {"a": 2.843, "b": 3.004, "c": 15.08}, "sites": [["Cr", "2a", 0, 0, 0], ["Ge", "2b", 0.5, 0, 0.2107], ["O", "2b", 0.5, 0, 0.089], ["S", "2b", 0.5, 0, 0.4207]], "relaxed_in": "r²SCAN+rVV10", "starting_structure": "a calculated one from the Alexandria database"}}, "ground_state": {"method": "r²SCAN+rVV10", "program": "dft", "energy_above_hull_meV_per_atom": 458, "magnetic_order": "antiferromagnetic"}, "notes_on_the_results": {"notes": ["The cell given is the layer's magnetic one, with 2 times the area of its chemical cell.", "The shortest contact between the crystal's layers is Ge–S, which may be partly a chemical bond, unlike those in the van der Waals crystals of our tests.", "The remaining notes are on the crystal's structure and ground state.", "Another structure of this formula, one from Alexandria in space group Cm, lies 71 meV per atom below the crystal.", "In its magnetic order, a distortion strains the crystal by up to 0.6% and shifts atoms by up to 0.03 Å, which is averaged out in the structure that is given."]}, "run_times": {"this_property": ["r²SCAN+rVV10 single point, 8 runs (8 atoms, spin-polarised): from 19 s (196 k-points, cell with vacuum) to 2.2 min (1,764 k-points) on 16 vCPUs, summing to 8.1 min.", "r²SCAN+rVV10 relaxation in a fixed cell, 4 runs (8 atoms, 196 k-points, spin-polarised, cell with vacuum): from 17 s (6 steps) to 38 s (4 steps) on 16 vCPUs, summing to 93 s.", "r²SCAN+rVV10 single point with band energies (8 atoms, 196 k-points, bands at 154 k-points, spin-polarised, cell with vacuum): 22 s on 16 vCPUs (Intel Xeon).", "Together these used 2.7 vCPU-hours."]}}